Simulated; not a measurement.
{"material": "amorphous SiO₂/largely crystalline HfO₂ with an oxide layer of 75% Al and 25% Ho", "family": "dipole layers between amorphous silica and largely crystalline hafnia", "design": {"dopant": "Al", "codopant": "Ho", "share": 25}, "added_cations_1e14_per_cm2": {"Al": 5.44, "Ho": 1.81}, "method": "Learned potentials made this structure. NEP89 quenched the two films, and PET-MAD relaxed them, and then, with every mass set to 25 u, melted the middle of the stack at 5000 K, held it at 3200 K for 4.5 ps, cooled it to 1400 K in 9 ps and then to 100 K, and relaxed it. r²SCAN in our DFT code at 500 eV (PAW, Γ point, dipole correction) then relaxed it for up to 12 steps, towards 0.12 eV/Å. Atoms tagged 0 stayed where the potentials put them, and those tagged 2 moved as one body. The undoped stacks' and crystalline oxides' values were calculated beforehand in our DFT code, with the same PAW files. A threshold shift is the vacuum step of a blank, which is the same stack with a layer of HfO₂, less this stack's. The learned potential is poor for open 4f shells, so it melted Y in place of Ho, and only the DFT relaxation tells the two apart. There Ho is trivalent, with its 4f electrons held in the core, so their levels are left out of the gap.", "check_against_measurements": "This method missed its check: for six elements, differences between mean shifts were 0.32 V off, where 0.25 was allowed and predicting no change gives 0.44. That supports a large change's direction, and not its size. The other quantities are unchecked. Measured with Al alone, in other stacks: +40 mV for each 10¹⁴/cm² (Suarez-Segovia et al., IEEE Electron Device Letters), and +0.12 V for 0.56 nm of its oxide (Zheng et al., IEEE Transactions on Electron Devices, 2022). No measured shift was compared for Ho.", "limits": "There is no silicon channel, gate metal or fixed charge, and the layer was put at the interface by hand. The potentials have no explicit long-range electrostatics. PET-MAD's energies favour large dipoles more than r²SCAN's do, so it probably exaggerates differences between layers. The slab's free faces can set its gap. The melt's height is fixed by an assumed volume for each oxide, which the added thickness mostly repeats.", "note": "This is one small glass. Its step scatters from glass to glass by 0.6 to 1.2 V, depending on the layer, so only the mean of many is a prediction. A state's shares are as our DFT code divides it among the atoms, and another division would give other shares.", "caution": "Some of these results are doubtful; see the notes after them.", "zero_of_the_shifts": "The blank only adds HfO₂ to HfO₂, which should shift nothing, yet its vacuum step lies 0.26 ± 0.05 V from that of the stack with no layer, for an unknown cause. So the zero of these shifts is unsure by about that much, and those from the blank were mostly more negative than the measured ones.", "threshold_shift_of_all_cells_V": {"mean": 0.084, "standard_error": 0.072, "cells": 127, "mean_from_the_stack_with_no_layer": 0.348}, "r2SCAN": {"vacuum_step_hafnia_less_silica_eV": -2.352, "slab_gap_eV": 3.616, "highest_filled_state_shares": {"O": 0.95, "Si": 0.03, "Hf": 0.0, "Ho": 0.02, "Al": 0.0}, "lowest_empty_state_shares": {"O": 0.4, "Si": 0.0, "Hf": 0.6, "Ho": 0.0, "Al": 0.0}, "threshold_shift_V": 0.851, "largest_force_left_eV_per_angstrom": 0.198, "dopants": {"Al": {"effective_coordination_number": 4.1, "oxygen_bond_angstrom": 1.779, "share_of_its_oxygens_on_Si": 0.48, "share_of_its_oxygens_on_Hf": 0.52}, "Ho": {"effective_coordination_number": 5.77, "oxygen_bond_angstrom": 2.28, "share_of_its_oxygens_on_Si": 0.69, "share_of_its_oxygens_on_Hf": 0.15}}, "Si_O_Si_bridges": 40, "oxygens_on_one_Si": 17, "O_O_bonds": 0}, "structure_from_the_learned_potentials": {"cell_angstrom": [10.5, 10.5, 29.0], "elements": "O Si O O O O Si O O O Si O O O Si O O Si O Si O Si O O O Si O Si Si O Si Si O O O O Si O O O O O Si O O O O O Si Si Si Si O O O O O O O O Si O O Si Si Si O O Si O Si O O Hf O Hf Hf Hf Hf O Hf O Hf Hf O O Hf O Hf O Hf O Hf O O Hf O O O Hf O Hf O O O O O O O O O O Hf O O O O O O O O O O O Hf Hf Hf O Hf O O Hf O O O O Hf O Hf O Hf O O O O O O Ho O O O O Al Al O O Ho Al Al Al O Al O O", "tags": "01010000100110100100010101110100001000111101111011010101101111101001001111221122122112121211222211111221222112212122211112221221111212111222212111111111111111111111", "positions_angstrom": [[2.121, 7.28, 5.385], [6.136, 8.346, 10.091], [10.264, 1.556, 8.12], [4.542, 0.573, 12.629], [2.691, 8.242, 7.874], [8.355, 8.876, 6.94], [4.831, 10.38, 6.269], [0.05, 10.174, 6.159], [8.93, 3.395, 14.414], [6.27, 8.581, 8.507], [0.687, 0.964, 6.896], [4.907, 7.346, 10.438], [1.296, 2.19, 10.056], [10.127, 7.461, 5.756], [2.01, 7.993, 11.514], [0.096, 8.623, 8.172], [5.405, 4.219, 6.535], [5.073, 5.741, 10.332], [1.073, 3.748, 7.725], [0.381, 2.865, 8.879], [3.674, 9.359, 5.69], [10.17, 4.44, 11.184], [3.021, 3.514, 5.862], [7.488, 7.66, 10.714], [0.8, 4.905, 5.401], [1.583, 2.553, 16.223], [7.568, 6.784, 13.194], [5.495, 2.584, 16.115], [0.868, 6.426, 5.969], [3.817, 4.932, 10.903], [1.425, 3.586, 6.15], [3.498, 0.993, 8.491], [4.831, 1.484, 5.795], [4.603, 10.494, 7.861], [7.902, 0.844, 14.175], [6.742, 6.724, 6.778], [9.913, 8.779, 6.71], [4.023, 2.496, 8.093], [3.641, 0.848, 10.096], [1.08, 5.197, 11.481], [5.354, 2.179, 17.645], [8.987, 5.469, 11.5], [6.857, 8.356, 7.022], [2.78, 6.77, 12.323], [0.983, 8.427, 12.652], [9.928, 3.944, 9.639], [6.389, 5.342, 11.203], [1.055, 6.288, 7.587], [2.629, 5.058, 12.055], [7.624, 6.309, 11.651], [1.317, 7.613, 8.477], [7.624, 10.186, 15.292], [0.813, 2.128, 5.746], [10.333, 3.041, 12.022], [2.126, 0.716, 7.639], [3.122, 9.169, 11.339], [1.411, 0.91, 12.554], [6.137, 9.443, 6.026], [6.407, 2.892, 13.247], [1.475, 7.494, 10.064], [4.228, 10.31, 11.198], [7.875, 5.697, 16.045], [2.511, 3.232, 12.075], [5.452, 5.758, 7.148], [7.63, 2.466, 14.157], [3.242, 7.932, 6.357], [4.287, 6.706, 6.541], [5.692, 9.739, 10.779], [4.372, 2.923, 6.55], [5.309, 5.519, 8.755], [1.244, 2.252, 11.705], [7.725, 0.324, 16.721], [7.328, 1.967, 19.5], [7.706, 5.792, 18.268], [2.467, 3.369, 21.594], [4.218, 4.784, 22.08], [4.317, 5.88, 18.143], [9.39, 2.996, 19.478], [4.217, 10.031, 22.093], [5.972, 5.896, 21.8], [6.068, 8.485, 19.406], [9.466, 3.366, 21.598], [0.717, 4.781, 22.08], [2.489, 8.613, 19.556], [2.539, 2.154, 17.582], [2.467, 0.644, 21.797], [9.596, 8.231, 19.407], [4.216, 8.657, 23.565], [0.638, 0.546, 18.15], [7.713, 3.408, 23.552], [4.139, 0.668, 18.425], [4.587, 3.812, 15.583], [9.468, 2.115, 23.182], [2.466, 8.618, 21.61], [4.214, 3.412, 23.551], [0.718, 10.029, 22.093], [5.208, 6.585, 14.722], [5.896, 10.154, 18.27], [0.559, 4.43, 19.884], [0.93, 5.842, 17.384], [10.03, 9.263, 17.683], [7.719, 4.781, 22.083], [0.717, 6.216, 23.611], [0.676, 9.642, 19.974], [4.218, 0.972, 23.61], [5.964, 3.371, 21.596], [5.965, 8.619, 21.61], [1.28, 7.243, 18.891], [7.716, 4.493, 19.928], [0.718, 0.971, 23.612], [0.72, 3.41, 23.55], [4.085, 2.075, 19.8], [2.468, 7.362, 23.189], [4.264, 4.658, 19.959], [7.723, 6.215, 23.613], [9.467, 0.638, 21.802], [5.969, 0.644, 21.799], [3.212, 4.84, 13.642], [8.982, 3.983, 17.691], [3.21, 9.728, 14.459], [2.523, 9.966, 18.022], [9.469, 5.894, 21.795], [9.466, 8.615, 21.608], [4.217, 6.217, 23.609], [5.848, 3.266, 19.496], [7.716, 10.029, 22.095], [5.968, 2.119, 23.18], [7.898, 9.68, 19.755], [2.348, 3.36, 19.502], [9.315, 1.15, 18.635], [0.854, 1.977, 19.577], [2.468, 2.12, 23.179], [4.198, 9.84, 20.022], [2.466, 5.896, 21.795], [2.554, 4.888, 18.228], [8.533, 8.783, 15.296], [6.997, 7.187, 14.972], [7.718, 0.97, 23.615], [9.469, 7.362, 23.189], [0.718, 8.657, 23.565], [5.969, 7.364, 23.191], [4.182, 7.409, 19.381], [7.713, 8.656, 23.566], [5.931, 4.656, 17.979], [1.067, 4.095, 16.257], [3.148, 6.327, 16.343], [9.575, 6.574, 18.124], [2.071, 7.839, 14.413], [7.743, 7.247, 19.707], [7.067, 2.88, 15.791], [0.771, 9.679, 15.082], [0.329, 1.564, 16.474], [4.013, 5.412, 15.086], [4.817, 10.332, 14.259], [6.223, 9.378, 14.801], [6.151, 7.194, 17.725], [4.208, 2.748, 13.422], [8.516, 4.026, 15.992], [10.17, 8.719, 16.004], [1.743, 0.343, 14.19], [5.018, 1.332, 15.187], [7.64, 0.497, 18.488], [2.302, 1.959, 14.871], [0.518, 7.154, 15.884]]}, "structure_after_r2SCAN": {"cell_angstrom": [10.5, 10.5, 29.0], "elements": "O Si O O O O Si O O O Si O O O Si O O Si O Si O Si O O O Si O Si Si O Si Si O O O O Si O O O O O Si O O O O O Si Si Si Si O O O O O O O O Si O O Si Si Si O O Si O Si O O Hf O Hf Hf Hf Hf O Hf O Hf Hf O O Hf O Hf O Hf O Hf O O Hf O O O Hf O Hf O O O O O O O O O O Hf O O O O O O O O O O O Hf Hf Hf O Hf O O Hf O O O O Hf O Hf O Hf O O O O O O Ho O O O O Al Al O O Ho Al Al Al O Al O O", "tags": "01010000100110100100010101110100001000111101111011010101101111101001001111221122122112121211222211111221222112212122211112221221111212111222212111111111111111111111", "positions_angstrom": [[2.121, 7.28, 5.385], [6.046, 8.395, 10.077], [10.264, 1.556, 8.12], [4.335, 0.61, 12.645], [2.691, 8.242, 7.874], [8.355, 8.876, 6.94], [4.831, 10.38, 6.269], [0.05, 10.174, 6.159], [8.52, 3.62, 14.389], [6.27, 8.581, 8.507], [0.687, 0.964, 6.896], [4.795, 7.404, 10.375], [1.199, 2.146, 10.077], [10.127, 7.461, 5.756], [1.882, 8.05, 11.541], [0.096, 8.623, 8.172], [5.405, 4.219, 6.535], [4.96, 5.796, 10.302], [1.073, 3.748, 7.725], [0.381, 2.865, 8.879], [3.674, 9.359, 5.69], [10.046, 4.46, 11.105], [3.021, 3.514, 5.862], [7.386, 7.706, 10.708], [0.8, 4.905, 5.401], [1.023, 2.78, 16.139], [7.622, 6.829, 13.141], [5.131, 2.705, 16.067], [0.868, 6.426, 5.969], [3.648, 5.043, 10.826], [1.425, 3.586, 6.15], [3.498, 0.993, 8.491], [4.831, 1.484, 5.795], [4.603, 10.494, 7.861], [7.642, 0.994, 14.216], [6.742, 6.724, 6.778], [9.913, 8.779, 6.71], [4.023, 2.496, 8.093], [3.575, 0.859, 10.092], [0.929, 5.249, 11.405], [4.781, 2.417, 17.595], [8.839, 5.467, 11.359], [6.857, 8.356, 7.022], [2.586, 6.814, 12.369], [0.81, 8.5, 12.637], [9.872, 3.929, 9.576], [6.229, 5.422, 11.258], [1.055, 6.288, 7.587], [2.467, 5.126, 11.981], [7.526, 6.344, 11.599], [1.317, 7.613, 8.477], [7.259, 10.304, 15.259], [0.813, 2.128, 5.746], [10.186, 3.093, 12.002], [2.126, 0.716, 7.639], [3.018, 9.199, 11.384], [1.235, 0.973, 12.597], [6.137, 9.443, 6.026], [6.059, 2.961, 13.27], [1.437, 7.528, 10.071], [4.122, 10.332, 11.212], [7.333, 5.893, 16.002], [2.353, 3.275, 11.98], [5.452, 5.758, 7.148], [7.297, 2.593, 14.172], [3.242, 7.932, 6.357], [4.287, 6.706, 6.541], [5.595, 9.77, 10.807], [4.372, 2.923, 6.55], [5.309, 5.519, 8.755], [1.084, 2.284, 11.7], [7.123, 0.373, 16.708], [6.695, 2.271, 19.438], [6.992, 6.135, 18.217], [1.78, 3.673, 21.5], [3.53, 5.088, 21.986], [3.694, 6.186, 17.92], [8.72, 3.269, 19.414], [3.53, 10.335, 21.999], [5.284, 6.2, 21.705], [5.353, 8.77, 19.333], [8.779, 3.67, 21.504], [0.03, 5.085, 21.986], [1.754, 8.86, 19.463], [1.933, 2.477, 17.56], [1.78, 0.948, 21.703], [8.906, 8.565, 19.359], [3.529, 8.961, 23.471], [-0.01, 0.852, 18.107], [7.026, 3.712, 23.458], [3.468, 0.942, 18.352], [4.338, 3.947, 15.432], [8.781, 2.419, 23.087], [1.779, 8.921, 21.516], [3.526, 3.716, 23.456], [0.031, 10.333, 21.999], [5.043, 6.715, 14.287], [5.228, 10.45, 18.233], [-0.12, 4.796, 19.693], [-0.018, 5.876, 17.598], [9.476, 9.565, 17.641], [7.032, 5.085, 21.989], [0.029, 6.519, 23.516], [0.002, 10.006, 19.916], [3.53, 1.276, 23.516], [5.277, 3.675, 21.502], [5.277, 8.923, 21.516], [0.404, 7.501, 19.055], [7.055, 4.788, 19.824], [0.03, 1.275, 23.517], [0.033, 3.714, 23.456], [3.425, 2.366, 19.718], [1.78, 7.666, 23.095], [3.584, 4.925, 19.854], [7.035, 6.519, 23.519], [8.78, 0.942, 21.708], [5.282, 0.948, 21.705], [3.006, 4.837, 13.547], [8.625, 4.399, 17.64], [2.865, 9.82, 14.532], [1.845, 10.243, 17.948], [8.781, 6.198, 21.701], [8.778, 8.919, 21.514], [3.53, 6.52, 23.515], [5.178, 3.553, 19.402], [7.028, 10.333, 22.001], [5.28, 2.423, 23.086], [7.226, 10.002, 19.702], [1.741, 3.698, 19.376], [8.643, 1.492, 18.471], [0.179, 2.341, 19.506], [1.781, 2.424, 23.085], [3.487, 10.122, 19.942], [1.779, 6.2, 21.7], [1.867, 5.321, 18.133], [8.21, 8.945, 15.259], [6.756, 7.355, 14.736], [7.03, 1.274, 23.521], [8.782, 7.666, 23.095], [0.03, 8.961, 23.471], [5.282, 7.668, 23.096], [3.438, 7.722, 19.172], [7.025, 8.96, 23.472], [5.289, 4.925, 17.88], [0.446, 4.295, 16.22], [3.057, 6.519, 16.033], [8.773, 7.023, 18.004], [1.685, 7.916, 14.493], [7.016, 7.552, 19.694], [6.737, 2.974, 15.854], [0.42, 9.749, 15.091], [-0.199, 1.734, 16.344], [3.91, 5.562, 14.83], [4.467, 10.397, 14.268], [5.917, 9.475, 14.675], [5.485, 7.48, 17.691], [3.89, 2.773, 13.416], [8.075, 4.276, 15.942], [9.798, 8.86, 16.059], [1.417, 0.435, 14.252], [4.659, 1.41, 15.2], [6.979, 0.774, 18.422], [1.89, 2.114, 14.91], [0.13, 7.283, 16.08]]}, "notes_on_the_results": {"known_limit": "Where our DFT code holds a lanthanide's 4f shell in the core, it uses pslibrary's PAW files with an added f projector. That projector was set by agreement with VASP, so a repeat in VASP isn't wholly independent. "}, "run_times": ["melt and quench of 2 cells with the learned potential PET-MAD, 64 runs (164 atoms): 3,241 to 6,886 s each on 4 vCPUs (AMD EPYC, Intel Xeon).", "r²SCAN relaxation in our DFT code, 128 runs (164 atoms): 120 to 968 s each on 16 vCPUs (AMD EPYC, Intel Xeon).", "HSE06 single point in our DFT code, 4 runs (164 atoms): 566 to 756 s each on 16 vCPUs (AMD EPYC, Intel Xeon)."]}